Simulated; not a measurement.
{"formula": "Y12Ni6Sn", "space_group": "Im-3", "property": "electron–phonon coupling and superconductivity", "method": {"name": "An attempt at harmonic phonons and their coupling to the electrons by linear response in r²SCAN, without spin–orbit coupling, and then at the isotropic Eliashberg equations, with an assumed μ* of 0.13, the conventional value (arXiv:cond-mat/9604124), which we take at the phonons' root mean square energy", "program": "dft", "known_error": "In our tests on 39 superconductors it gave 0.3 to 5.5 times the measured transition temperature, and typically 1.3 times, on 20 its λ was typically 1.5 times the value inferred from experiment, and a few metals that hardly superconduct, or don't, got transitions of up to 12 K."}, "notes": ["In our test, V and two compounds of Ni got three to five times their measured transitions, and other crystals that are rich in V, Cr or Ni may too."], "caution": "Some of these results are doubtful; see the notes after them.", "structure": {"cell": {"a": 9.735}, "sites": [["Y", "24g", 0, 0.189, 0.3045], ["Ni", "12e", 0.1203, 0, 0.5], ["Sn", "2a", 0, 0, 0]], "relaxed_in": "r²SCAN", "starting_structure": "a calculated one from the Materials Cloud three-dimensional crystals database, as copied in the data set Massive Atomic Diversity"}, "values": {"electron_phonon_coupling_lambda": null, "superconducting_temperature_K": null}, "ground_state": {"method": "r²SCAN", "program": "dft", "energy_above_hull_meV_per_atom": 0, "magnetic_order": "ferromagnetic", "kind_of_order_is_decided_in_this_method": false}, "notes_on_the_results": {"notes": ["No value is given. The ground state has moments, which a run in PBEsol didn't keep, and this calculation is of the crystal without them.", "Its Fermi surface has features that are too fine for the mesh. There were 2 runs, in which the phonons' mesh, the k-points and the Fermi surface's mesh stood for supercells of the following widths. At 17, 34 and 84 Å, the Fermi surface wasn't well resolved, and λ was 2.09. At 17, 34 and 118 Å, the Fermi surface wasn't well resolved, and λ was 2.07. No larger mesh was tried, by our limits on a calculation's memory and time. The run's numbers follow all the same. They may be far off.", "The DFT code relaxed the crystal again in r²SCAN, where its volume is 0.2% smaller. Linear response gave its harmonic phonons and their coupling to the electrons, on a mesh that stands for a supercell 17 Å wide. The electrons' smearing of 0.4 eV, with which the phonons were calculated, can hide a weak charge-density wave. For the sums over the Fermi surface, the phonons and their coupling were interpolated onto a much denser mesh.", "Coupling: λ = 2.07, with 1.45 states per eV per atom at r²SCAN's Fermi level. The density of states is averaged over much less than 0.1 eV, and a mean over that range differs from it. The phonons that couple have a logarithmic mean of 8.7 meV and a root mean square of 11.5 meV, so λ⟨ω²⟩ = 276 meV². That product goes inversely as the mass of the atoms that move, so it weighs light atoms most, and compares the strength of scattering only between crystals of like masses. The highest phonon is 26.9 meV.", "Phonons under 6.8 meV give half of λ. By wavevector, the 46% of the zone that couples most strongly gives half. The three lowest of the 57 branches give 30%. By the atoms that move, Y gives 0.88, Ni gives 1.11 and Sn gives 0.08.", "Transition: the isotropic Eliashberg equations give 15.8 K with an assumed repulsion of μ* = 0.13 at the phonons' root mean square energy, 17.6 K with 0.10 and 14.2 K with 0.16. McMillan's formula gives 13.8 K, and Allen and Dynes's 16.5 K.", "The anisotropic equations, which let the gap vary over the Fermi surface as it can in a clean crystal, and follow the density of states away from the Fermi level, give 14.3 K. At a quarter of that temperature, the middle 90% of the states at the Fermi level have gaps of 2.66 to 3.35 meV, a spread of 23% of their mean.", "The coupling makes the electrons 1 + λ = 3.07 times as heavy, and with that their heat capacity over the temperature is γ = 199.61 mJ/(mol K²) per formula unit. The bands alone give a plasma energy of E = 1.6 eV and a Fermi speed of v = 0.13 × 10⁶ m/s, in the mean over directions. Without defects, the London penetration depth is then ħc√(1 + λ)/E = 217 nm. Mitrović's fit gives a superconducting gap of Δ = 3.27 meV for the isotropic transition, and so a coherence length of ħv/(πΔ(1 + λ)) = 2.66 nm.", "With an eighth of the points on the mesh for the Fermi surface, λ comes out 2% higher, and the transition 0.1 K lower. The density of states on the mesh for the Fermi surface is 37% above the converged one, so λ is probably about as much too high. The figure that is given for the states at the Fermi level is the converged one, and not the mesh's. These numbers are from the run at 17, 34 and 118 Å.", "Its λ is over 1.3, and one so large is often overstated. In our test, three compounds with one got about two to four times the λ that measurements give. The Fermi level lies on a narrow peak, where the density of states is 67% above its mean over about 0.2 eV either way. The smeared phonons don't feel that peak, and scattering would wash it out, so λ may be too high. Spin fluctuations are left out, and if they are strong here they would lower the transition, or remove it.", "The remaining notes are on the crystal's structure and ground state.", "The magnetic order is undecided, since a rougher run with opposed spins, which are slight within the atomic spheres, ended near or below parallel spins and wasn't followed up. DFT often gives a metal weak moments that the real one lacks, so this one's may not be real."]}, "run_times": {"this_property": ["r²SCAN single point, 2 runs (19 atoms): 12 s (3×3×3 k-mesh) and 61 s (6×6×6 k-mesh) on 4 vCPUs (Intel Xeon).", "r²SCAN relaxation (19 atoms, 5×5×5 k-mesh, 5 steps): 9 s on 16 vCPUs (AMD EPYC).", "r²SCAN DFPT electron–phonon coupling with its ground state, Boltzmann resistivity and Eliashberg equations, 2 runs (19 atoms, 4×4×4 k-mesh, 2×2×2 q-mesh): 19 min (14×14×14 fine k- and q-mesh) and 21 min (10×10×10 fine k- and q-mesh) on 60 vCPUs (Intel Xeon).", "Together these used 40 vCPU-hours."]}}